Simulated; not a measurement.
{"material": "amorphous SiO₂/largely crystalline HfO₂ with an oxide layer of Pm, at 3.6×10¹⁴ cations/cm²", "family": "thinner and thicker dipole layers between amorphous silica and largely crystalline hafnia", "design": {"dopant": "Pm", "codopant": null, "share": 50, "cations": 4}, "added_cations_1e14_per_cm2": {"Pm": 3.63}, "method": "Learned potentials made this structure. NEP89 quenched the two films, and PET-MAD relaxed them, and then, with every mass set to 25 u, melted the middle of the stack at 5000 K, held it at 3200 K for 4.5 ps, cooled it to 1400 K in 9 ps and then to 100 K, and relaxed it. r²SCAN in our DFT code at 500 eV (PAW, Γ point, dipole correction) then relaxed it for up to 12 steps, towards 0.12 eV/Å. Atoms tagged 0 stayed where the potentials put them, and those tagged 2 moved as one body. The undoped stacks' and crystalline oxides' values were calculated beforehand in our DFT code, with the same PAW files. A threshold shift is the vacuum step of a blank, which is the same stack with a layer of HfO₂, less this stack's. The learned potential is poor for open 4f shells, so it melted La in place of Pm, and only the DFT relaxation tells the two apart. There Pm is trivalent, with its 4f electrons held in the core, so their levels are left out of the gap. The blank's layer has as many cations as this one. What HSE06 adds to the blank is taken from a blank with eight. No cell was tested for whether bonds still join the silica to the hafnia.", "check_against_measurements": "At this dose the method failed its check. With La, Al and Y, mean shifts from the blank were 0.165 V off, where predicting no shift gives 0.166, though the three came out in the measured order. From the stack with no layer, which wasn't the check's zero, they were 0.05 V off. The measured values were interpolated or scaled from other doses, and the other elements and quantities are unchecked at this one. No measured shift was compared for Pm.", "limits": "There is no silicon channel, gate metal or fixed charge, and the layer was put at the interface by hand. The potentials have no explicit long-range electrostatics. PET-MAD's energies favour large dipoles more than r²SCAN's do, so it probably exaggerates differences between layers. The slab's free faces can set its gap. The melt's height is fixed by an assumed volume for each oxide, which the added thickness mostly repeats.", "note": "This is one small glass. Its step scatters from glass to glass by 0.6 to 1.2 V, depending on the layer, so only the mean of many is a prediction. A state's shares are as our DFT code divides it among the atoms, and another division would give other shares.", "caution": "Some of these results are doubtful; see the notes after them.", "zero_of_the_shifts": "The blank only adds HfO₂ to HfO₂, which should shift nothing, yet its vacuum step lies 0.21 ± 0.05 V from that of the stack with no layer, for an unknown cause. So the zero of these shifts is unsure by about that much, and those from the blank were mostly more negative than the measured ones.", "threshold_shift_of_all_cells_V": {"mean": -0.421, "standard_error": 0.082, "cells": 128, "mean_from_the_stack_with_no_layer": -0.207}, "r2SCAN": {"vacuum_step_hafnia_less_silica_eV": -0.79, "slab_gap_eV": 4.203, "highest_filled_state_shares": {"O": 0.95, "Si": 0.03, "Hf": 0.0, "Pm": 0.02}, "lowest_empty_state_shares": {"O": 0.39, "Si": 0.0, "Hf": 0.6, "Pm": 0.0}, "threshold_shift_V": -0.27, "largest_force_left_eV_per_angstrom": 0.107, "dopants": {"Pm": {"effective_coordination_number": 4.73, "oxygen_bond_angstrom": 2.326, "share_of_its_oxygens_on_Si": 0.88, "share_of_its_oxygens_on_Hf": 0.35}}, "Si_O_Si_bridges": 38, "oxygens_on_one_Si": 20, "O_O_bonds": 0}, "structure_from_the_learned_potentials": {"cell_angstrom": [10.5, 10.5, 28.0], "elements": "O O Si O O O O Si Si O O Si O O O Si O O Si Si Si O O Si O O O Si O O Si Si O O O O O Si Si O O O Si Si O O Si O O Si O O O O O O O O O Si O Si Si O O O O Si Si O O Si Hf O O O Hf Hf O O O Hf O Hf O Hf Hf O O Hf Hf O O O O Hf O O O O Hf Hf O Hf Hf O O O O O O O O O Hf Hf Hf Hf O O O O O Hf O O Hf O O O O Hf O O O Hf Hf O O O Hf O O O Pm O Pm O Pm Pm O O O O", "tags": "1000101110101100011011011111001100111011010100010001010111100101000010001122121211112122222221222112121221121122111212221221111111121222112212211111111111", "positions_angstrom": [[10.422, 5.468, 12.193], [0.514, 7.755, 7.998], [7.578, 5.099, 6.036], [5.448, 2.96, 7.39], [0.757, 2.422, 12.228], [6.96, 9.418, 5.819], [0.932, 10.338, 12.831], [9.369, 4.4, 15.775], [3.023, 0.304, 9.569], [1.35, 4.02, 5.452], [5.592, 0.749, 17.358], [0.034, 3.964, 6.436], [1.751, 0.776, 10.438], [7.588, 6.681, 12.068], [3.249, 5.728, 5.682], [6.077, 6.374, 8.29], [7.47, 6.648, 5.462], [9.576, 6.242, 9.334], [1.578, 1.091, 12.027], [3.808, 7.034, 6.446], [6.16, 3.063, 10.449], [1.003, 1.305, 14.983], [5.039, 7.69, 5.617], [8.565, 9.755, 15.759], [0.081, 7.914, 11.481], [7.366, 2.217, 9.764], [5.354, 2.238, 11.594], [6.421, 5.793, 11.396], [6.71, 7.757, 7.723], [0.316, 5.029, 7.628], [7.852, 0.722, 9.258], [7.004, 0.903, 13.821], [4.504, 6.445, 7.82], [2.979, 3.756, 7.523], [1.23, 6.328, 14.942], [4.21, 10.417, 10.685], [0.517, 4.983, 18.508], [4.164, 3.02, 8.347], [2.408, 5.927, 13.907], [6.458, 1.784, 15.127], [4.05, 3.232, 5.199], [1.553, 6.144, 9.939], [5.555, 2.891, 5.784], [0.87, 10.28, 14.455], [9.461, 0.794, 8.63], [3.743, 1.508, 8.756], [9.966, 0.881, 7.1], [7.874, 10.152, 10.401], [0.534, 10.145, 6.788], [2.902, 4.169, 5.932], [2.411, 9.718, 8.527], [6.246, 6.452, 9.89], [6.595, 4.036, 5.272], [7.056, 4.266, 11.096], [0.008, 2.388, 6.824], [7.892, 1.783, 12.882], [2.252, 6.6, 12.451], [5.13, 5.435, 12.226], [3.122, 1.256, 12.612], [0.559, 6.25, 8.638], [9.084, 4.483, 5.87], [4.555, 0.868, 11.981], [1.488, 8.949, 7.442], [4.91, 3.723, 9.618], [8.576, 0.774, 6.29], [6.12, 1.372, 5.609], [6.996, 5.216, 7.571], [7.029, 0.372, 6.545], [0.926, 6.537, 11.475], [2.605, 8.134, 6.556], [6.599, 0.377, 8.169], [6.583, 7.89, 6.098], [4.638, 0.424, 15.611], [2.798, 9.057, 19.07], [6.512, 5.546, 22.793], [1.593, 0.298, 20.987], [9.547, 3.799, 18.757], [2.704, 9.045, 21.269], [0.015, 2.105, 18.824], [9.37, 3.797, 20.788], [5.497, 0.349, 13.226], [3.892, 3.781, 18.527], [8.416, 0.502, 16.802], [2.057, 2.953, 15.233], [4.069, 2.048, 22.757], [1.829, 9.035, 17.11], [0.117, 0.295, 22.374], [4.123, 0.299, 20.793], [9.318, 2.048, 22.748], [2.707, 2.048, 21.278], [7.954, 5.546, 21.265], [9.316, 5.551, 22.744], [6.513, 9.041, 22.793], [2.574, 4.274, 13.819], [1.26, 2.046, 22.801], [5.368, 0.292, 22.378], [4.12, 3.795, 20.794], [8.496, 9.039, 19.089], [0.42, 3.971, 15.942], [6.839, 3.794, 20.986], [4.232, 7.376, 18.718], [5.367, 7.293, 22.371], [5.132, 9.051, 15.37], [5.368, 3.794, 22.379], [7.955, 2.045, 21.271], [0.359, 10.143, 17.646], [8.32, 5.594, 19.081], [1.59, 3.796, 20.988], [9.969, 9.566, 14.927], [0.467, 7.51, 17.697], [9.367, 7.295, 20.782], [6.84, 0.294, 20.983], [6.62, 6.113, 14.762], [3.216, 0.096, 16.993], [6.99, 2.183, 17.218], [0.115, 3.796, 22.376], [4.242, 0.089, 18.758], [2.704, 5.548, 21.271], [1.259, 5.548, 22.795], [9.371, 0.3, 20.786], [3.009, 7.269, 17.024], [4.118, 7.293, 20.787], [6.512, 2.042, 22.797], [5.248, 7.154, 15.7], [7.899, 2.02, 19.03], [3.271, 2.009, 19.121], [9.455, 0.434, 18.676], [5.623, 3.522, 17.643], [5.547, 6.537, 17.536], [2.005, 9.347, 15.104], [3.893, 2.231, 15.078], [0.115, 7.295, 22.368], [8.279, 8.292, 16.392], [1.586, 7.296, 20.976], [4.07, 9.044, 22.743], [7.954, 9.045, 21.263], [9.017, 7.306, 18.204], [7.584, 10.03, 14.47], [6.838, 7.295, 20.976], [1.261, 9.043, 22.793], [1.415, 5.788, 16.963], [9.319, 9.046, 22.739], [4.068, 5.548, 22.749], [2.794, 4.125, 16.832], [5.211, 4.205, 14.084], [3.878, 6.211, 14.591], [8.881, 6.855, 14.114], [9.366, 5.922, 16.356], [9.335, 3.476, 12.075], [8.656, 7.981, 10.295], [8.831, 4.409, 14.266], [3.169, 5.57, 19.145], [5.369, 8.999, 18.87], [8.55, 3.486, 16.84]]}, "structure_after_r2SCAN": {"cell_angstrom": [10.5, 10.5, 28.0], "elements": "O O Si O O O O Si Si O O Si O O O Si O O Si Si Si O O Si O O O Si O O Si Si O O O O O Si Si O O O Si Si O O Si O O Si O O O O O O O O O Si O Si Si O O O O Si Si O O Si Hf O O O Hf Hf O O O Hf O Hf O Hf Hf O O Hf Hf O O O O Hf O O O O Hf Hf O Hf Hf O O O O O O O O O Hf Hf Hf Hf O O O O O Hf O O Hf O O O O Hf O O O Hf Hf O O O Hf O O O Pm O Pm O Pm Pm O O O O", "tags": "1000101110101100011011011111001100111011010100010001010111100101000010001122121211112122222221222112121221121122111212221221111111121222112212211111111111", "positions_angstrom": [[10.292, 5.306, 12.091], [0.514, 7.755, 7.998], [7.578, 5.099, 6.036], [5.448, 2.96, 7.39], [0.67, 2.238, 12.345], [6.96, 9.418, 5.819], [1.032, 10.124, 12.716], [9.442, 4.105, 15.706], [3.016, 0.306, 9.556], [1.35, 4.02, 5.452], [5.645, 0.441, 17.231], [0.034, 3.964, 6.436], [1.738, 0.797, 10.407], [7.484, 6.641, 12.11], [3.249, 5.728, 5.682], [6.077, 6.374, 8.29], [7.47, 6.648, 5.462], [9.544, 6.295, 9.276], [1.559, 0.977, 12.013], [3.808, 7.034, 6.446], [6.173, 3.006, 10.478], [1.081, 0.946, 14.953], [5.039, 7.69, 5.617], [8.573, 9.473, 15.565], [0.032, 7.791, 11.551], [7.37, 2.111, 9.843], [5.329, 2.234, 11.653], [6.383, 5.714, 11.382], [6.71, 7.757, 7.723], [0.316, 5.029, 7.628], [7.869, 0.64, 9.255], [7.026, 0.747, 13.713], [4.504, 6.445, 7.82], [2.979, 3.756, 7.523], [1.308, 5.994, 15.043], [4.208, 10.4, 10.651], [0.585, 4.655, 18.461], [4.164, 3.02, 8.347], [2.377, 5.648, 13.896], [6.519, 1.598, 15.037], [4.05, 3.232, 5.199], [1.512, 6.083, 9.953], [5.555, 2.891, 5.784], [0.9, 9.959, 14.329], [9.461, 0.794, 8.63], [3.743, 1.508, 8.756], [9.966, 0.881, 7.1], [7.909, 9.99, 10.315], [0.534, 10.145, 6.788], [2.902, 4.169, 5.932], [2.411, 9.718, 8.527], [6.26, 6.407, 9.887], [6.595, 4.036, 5.272], [7.103, 4.209, 11.103], [0.008, 2.388, 6.824], [7.884, 1.624, 12.748], [2.139, 6.384, 12.49], [5.06, 5.273, 12.104], [3.101, 1.205, 12.584], [0.559, 6.25, 8.638], [9.084, 4.483, 5.87], [4.536, 0.825, 11.958], [1.488, 8.949, 7.442], [4.943, 3.674, 9.628], [8.576, 0.774, 6.29], [6.12, 1.372, 5.609], [6.996, 5.216, 7.571], [7.029, 0.372, 6.545], [0.838, 6.397, 11.485], [2.605, 8.134, 6.556], [6.599, 0.377, 8.169], [6.583, 7.89, 6.098], [4.71, 0.137, 15.48], [2.883, 8.708, 18.929], [6.586, 5.187, 22.66], [1.667, -0.061, 20.854], [9.646, 3.414, 18.63], [2.778, 8.686, 21.136], [0.095, 1.721, 18.686], [9.444, 3.438, 20.655], [5.494, 0.215, 13.142], [3.972, 3.419, 18.439], [8.452, 0.163, 16.674], [2.078, 2.628, 15.114], [4.144, 1.689, 22.624], [1.887, 8.674, 16.965], [0.192, -0.064, 22.241], [4.197, -0.06, 20.66], [9.392, 1.689, 22.615], [2.781, 1.689, 21.144], [8.028, 5.187, 21.132], [9.391, 5.192, 22.611], [6.587, 8.682, 22.66], [2.57, 4.002, 13.725], [1.335, 1.687, 22.668], [5.442, -0.066, 22.245], [4.194, 3.436, 20.66], [8.582, 8.657, 18.929], [0.489, 3.68, 15.925], [6.913, 3.435, 20.853], [4.4, 7.078, 18.615], [5.441, 6.934, 22.238], [5.185, 8.746, 15.213], [5.442, 3.435, 22.246], [8.03, 1.686, 21.138], [0.4, 9.766, 17.467], [8.398, 5.231, 18.967], [1.664, 3.437, 20.854], [9.949, 9.316, 14.706], [0.57, 7.134, 17.6], [9.442, 6.936, 20.649], [6.914, -0.064, 20.85], [6.548, 5.706, 14.656], [3.284, -0.275, 16.823], [7.058, 1.872, 17.114], [0.189, 3.437, 22.243], [4.282, -0.234, 18.608], [2.778, 5.189, 21.138], [1.334, 5.19, 22.662], [9.446, -0.059, 20.653], [3.225, 6.986, 16.887], [4.192, 6.934, 20.654], [6.587, 1.683, 22.664], [5.237, 6.858, 15.616], [7.987, 1.659, 18.916], [3.328, 1.65, 18.997], [9.51, 0.055, 18.525], [5.717, 3.193, 17.643], [5.728, 6.282, 17.432], [1.972, 8.945, 14.958], [3.937, 1.957, 14.994], [0.189, 6.936, 22.235], [8.294, 7.977, 16.129], [1.661, 6.937, 20.843], [4.144, 8.685, 22.61], [8.028, 8.686, 21.13], [9.092, 6.902, 18.05], [7.572, 9.845, 14.315], [6.912, 6.936, 20.843], [1.336, 8.684, 22.66], [1.659, 5.427, 17.027], [9.393, 8.688, 22.606], [4.142, 5.19, 22.616], [2.9, 3.727, 16.735], [5.076, 3.967, 13.892], [3.884, 5.896, 14.5], [8.694, 6.506, 14.143], [9.248, 5.605, 16.276], [9.298, 3.303, 12.057], [8.632, 7.855, 10.462], [8.932, 4.131, 14.184], [3.201, 5.252, 18.941], [5.464, 8.721, 18.784], [8.63, 3.133, 16.726]]}, "notes_on_the_results": {"known_limit": "Where our DFT code holds a lanthanide's 4f shell in the core, it uses pslibrary's PAW files with an added f projector. That projector was set by agreement with VASP, so a repeat in VASP isn't wholly independent. "}, "run_times": ["melt and quench of 2 cells with the learned potential PET-MAD, 64 runs (154 atoms): 2,827 to 5,290 s each on 4 vCPUs (AMD EPYC).", "r²SCAN relaxation in our DFT code, 128 runs (154 atoms): 116 to 854 s each on 16 vCPUs (AMD EPYC, Intel Xeon).", "HSE06 single point in our DFT code, 4 runs (154 atoms): 492 to 603 s each on 16 vCPUs (AMD EPYC)."]}